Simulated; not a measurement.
{"formula": "DyAuPb", "space_group": "F-43m", "property": "Seebeck coefficient against doping and temperature", "of": {"carriers": "holes"}, "method": {"name": "Boltzmann equation at a constant relaxation time, on r²SCAN's bands with spin–orbit coupling", "program": "VASP 6.6.1 and BoltzTraP2 26.3.1", "known_error": "In our tests on six undoped semimetals at 300 K, it had the wrong sign in four, and missed the measured coefficients by 9 to 177 μV/K. In later tests with our DFT code on ScAs and WSi₂, whose bands overlap by over 1 eV, it had the right signs, and missed their small coefficients by up to 7 μV/K. Our only test on a doped crystal whose bands overlap by over 0.1 eV in r²SCAN was Cu₃SbSe₄, which is really a semiconductor, and there it missed measured coefficients by up to 340 μV/K."}, "notes": ["The bands are VASP's, with its own PAW files, since our DFT code can't give spin–orbit coupling with the PAW files that we made to hold 4f in the core. So their gap without the coupling can differ from the ground state's.", "BoltzTraP2 interpolated the bands from 316 k-points that symmetry leaves distinct, and misses further points near the edges by about 1 meV.", "Each mass is that of one parabolic band with as many holes and the same conductivity or Seebeck coefficient. Those are of the holes alone, and count the undoped crystal's own among them.", "While one sign of carrier conducts, the coefficient depends on how the relaxation time changes with energy, and not on its length. The second set of values has scattering in proportion to the density of states, which in doped crystals missed measurements by more, nearly always falling short, and sometimes had the wrong sign. Among undoped semimetals it had the measured sign in CoSi, NbP, NbAs, TaAs and ScAs, but on r²SCAN's bands not in Fe₂VAl.", "Doping only moves the Fermi level in the static crystal's bands, which is crude at 10²¹ per cm³. Phonon drag and polarons are left out, and whether the crystal can be so doped or so heated isn't calculated.", "The remaining notes are on the crystal's structure and ground state.", "Dy is calculated as trivalent, with its 4f electrons held in the core, so their moment and levels are left out. Its PAW file is pslibrary's, regenerated with an added f projector that was set by agreement with VASP.", "The ground state's values with spin–orbit coupling are our DFT code's without it, plus the changes that VASP finds in r²SCAN, since our DFT code can't add it with our PAW files that hold 4f electrons in the core."], "caution": "Some of these results are doubtful; see the notes after them.", "structure": {"cell": {"a": 6.775}, "sites": [["Dy", "4a", 0, 0, 0], ["Au", "4c", 0.25, 0.25, 0.25], ["Pb", "4b", 0.5, 0.5, 0.5]], "relaxed_in": "r²SCAN", "starting_structure": "a measured one from the Crystallography Open Database"}, "values": {"net_doping_per_cm3": [1e+18, 1e+19, 1e+20, 1e+21], "seebeck_coefficient_microvolt_per_K": {"300 K": [-39, -35, 17, 24], "600 K": [-50, -46, 0, 45], "900 K": [-59, -55, -20, 65]}, "seebeck_coefficient_with_scattering_by_density_of_states_microvolt_per_K": {"300 K": [36, 40, 47, -2], "600 K": [27, 29, 40, 2], "900 K": [17, 18, 28, 8]}, "conductivity_over_relaxation_time_1e18_per_ohm_m_s": {"300 K": [9.8, 9.6, 9.5, 44], "600 K": [14, 14, 13, 44], "900 K": [19, 19, 18, 43]}, "undoped_seebeck_coefficient_microvolt_per_K": {"300 K": -40, "600 K": -50, "900 K": -59}, "undoped_seebeck_coefficient_with_scattering_by_density_of_states_microvolt_per_K": {"300 K": 36, "600 K": 26, "900 K": 17}, "undoped_conductivity_over_relaxation_time_1e18_per_ohm_m_s": {"300 K": 9.8, "600 K": 14, "900 K": 19}, "undoped_carriers_of_each_sign_per_cm3": {"300 K": 7.2e+19, "600 K": 1.1e+20, "900 K": 1.5e+20}, "fermi_level_below_the_valence_band_top_eV": {"300 K": [0.11, 0.12, 0.16, 0.53], "600 K": [0.13, 0.13, 0.17, 0.52], "900 K": [0.14, 0.15, 0.18, 0.51]}, "conductivity_mass_in_electron_masses": {"300 K": [0.38, 0.38, 0.4, 0.65], "600 K": [0.42, 0.42, 0.44, 0.65], "900 K": [0.47, 0.47, 0.48, 0.66]}, "seebeck_mass_in_electron_masses": {"300 K": [0.49, 0.49, 0.5, 0.79], "600 K": [0.51, 0.51, 0.52, 0.77], "900 K": [0.54, 0.54, 0.55, 0.76]}, "highest_power_factor_over_relaxation_time_1e10_W_per_m_K2_s": {"300 K": 2.5, "600 K": 9.0, "900 K": 18}, "doping_at_that_power_factor_per_cm3": {"300 K": 1e+21, "600 K": 1e+21, "900 K": 1e+21}, "seebeck_coefficient_at_that_power_factor_microvolt_per_K": {"300 K": 24, "600 K": 45, "900 K": 65}, "overlap_of_these_bands_eV": 0.13}, "ground_state": {"method": "r²SCAN", "program": "our DFT code", "energy_above_hull_meV_per_atom": 0, "magnetic_order_without_4f_moments": "none"}, "notes_on_the_results": {"notes": ["The undoped crystal's own electrons and holes change the coefficient by 10 μV/K or more up to 10²⁰ per cm³ at 300 K, up to 10²⁰ at 600 K and up to 10²⁰ at 900 K, and the second set's often at heavier doping and lower temperature too. Those values, of which some even have their sign reversed, hang on the overlap, and on giving electrons and holes the same relaxation time. r²SCAN can close a real gap. In our DFT code and without spin–orbit coupling, HSE06 gives these bands no gap.", "The bands have an overlap of 0.13 eV, against a gap or overlap of under 0.05 eV without spin–orbit coupling. A narrow gap or an overlap can change much with the method, and these results with it. The 4f electrons of Dy are held in the core. That leaves out their moments, which would scatter the carriers, and their levels, which may lie in the gap and trap them.", "Within 0.3 eV of their top, the valence bands have maxima at Γ (one valley).", "If the real crystal has a gap, even HSE06 may leave it too narrow or closed, since the structure was relaxed without one, which can move the bonds that set it.", "The undoped values hang on the overlap, and the coefficient above all on the assumption that electrons and holes have the same relaxation time. At 300, 600 and 900 K the two sets disagree even in its sign, so the bands alone don't settle it.", "The highest power factor is sought among the dopings of 10¹⁷ to 10²¹ per cm³ that give the coefficient the carriers' own sign, and leave the Fermi level within 0.5 eV of the overlap. At 300, 600 and 900 K it is still rising at one of those limits. At 300, 600 and 900 K its coefficient is under 100 μV/K in size, so the carriers' own conduction of heat would leave a poor thermoelectric.", "The remaining notes are on the crystal's structure and ground state.", "The ground state's bands, in r²SCAN, touch or overlap only slightly, and that functional can close a real gap."]}, "run_times": {"this_property": ["VASP, r²SCAN single point, 2 runs (3 atoms): 16 s (4×4×4 k-mesh, light settings) and 52 s (11×11×11 k-mesh) on 4 vCPUs (Intel Xeon).", "VASP, r²SCAN single point with band energies (3 atoms, 8×8×8 k-mesh, bands at 243 k-points): 3.1 min on 4 vCPUs (Intel Xeon).", "VASP, r²SCAN+SOC single point with band energies, 4 runs (3 atoms, 9×9×9 k-mesh): from 4.5 min (bands at 29 k-points) to 6.6 min (bands at 118 k-points) on 16 vCPUs (AMD EPYC), summing to 22 min.", "BoltzTraP2, band interpolation and Boltzmann transport (3 atoms, 10 bands, 316 irreducible k-points): 18 s on 4 vCPUs (AMD EPYC).", "BoltzTraP2, band interpolation and search for valleys (3 atoms, 10 bands, 316 irreducible k-points): 19 s on 4 vCPUs (AMD EPYC).", "Together these used 6.3 vCPU-hours."]}}